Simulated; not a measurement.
{"formula": "HfTa2Mo", "space_group": "P4/mmm", "property": "orbital make-up of the electronic states", "method": {"name": "r²SCAN, with Löwdin's projections of the states", "program": "our DFT code", "known_error": "In our tests on 61 crystals, our DFT code and VASP agreed within 0.05 eV on a centre and 1 point on a share nine times in ten, but another choice of orbitals often changes a share by 10 to 60% of itself, and typically moves a centre by 0.1 eV, or by 0.3 for an early metal's d and 0.7 for a metal's p."}, "notes": ["Our DFT code projects the states on free atoms' orbitals, made orthogonal by Löwdin's method, and our own script averages over energy, so counts and shares are approximate.", "A shell's centre is the mean energy of the middle 80% of its filled states, over all its element's atoms, and its marks are the means around their 10% and 90% points. Its count includes its share of the bonds, so a formally empty shell has one too.", "Energies are from the Fermi level, and states are counted down to −17 eV. A shell may have gaps between its marks, so its centre is a mean and needn't be a level. Weight in a distant band can pull a mark far out, and the centre too.", "Densities of states are of both spins, and are converged to about 5%, except beside narrow peaks and in dips. Those at the Fermi level are averaged over about 0.1 eV, so beside a steep edge they take in its tail.", "The rest of the states lies in shells that aren't named, such as most elements' outer s, or in no orbital, as between the atoms. Most metals' empty p shells aren't projected on, so their neighbours' counts and shares take in part of that weight.", "These states are calculated without spin–orbit coupling, which would split Hf 5d and Ta 5d."], "values": {"filled_shells": {"Hf 5d": {"electrons_per_atom": 3.1, "centre_eV": -1.6, "lower_mark_eV": -3.8, "upper_mark_eV": -0.3}, "Ta 5d": {"electrons_per_atom": 3.9, "centre_eV": -1.87, "lower_mark_eV": -3.8, "upper_mark_eV": -0.4}, "Mo 4d": {"electrons_per_atom": 5.4, "centre_eV": -2.1, "lower_mark_eV": -3.9, "upper_mark_eV": -0.5}}, "states_at_the_fermi_level_per_eV_per_atom": 1.21, "mean_states_per_eV_per_atom_in_ranges_from_the_fermi_level": {"−1.5 to 0 eV": 1.24, "−0.3 to 0 eV": 1.24, "0 to 0.3 eV": 1.04, "0 to 1.5 eV": 0.61}, "shares_at_the_fermi_level_percent": {"Ta 5d": 44, "Hf 5d": 22, "Mo 4d": 17, "the rest": 16}, "states_at_the_fermi_level_per_eV_per_atom_of_its_element": {"Hf 5d": 1.07, "Ta 5d": 1.07, "Mo 4d": 0.82}}, "structure": {"cell": {"a": 3.251, "c": 6.946}, "sites": [["Hf", "1a", 0, 0, 0], ["Ta", "2h", 0.5, 0.5, 0.2795], ["Mo", "1b", 0, 0, 0.5]], "relaxed_in": "r²SCAN", "starting_structure": "a calculated one from the Alexandria database"}, "ground_state": {"method": "r²SCAN", "program": "our DFT code", "energy_above_hull_meV_per_atom": 91, "magnetic_order": "none"}, "notes_on_the_results": {"notes": ["Within 1.5 eV of the Fermi level the density of states, per eV and atom and averaged over about 0.1 eV, is highest (1.44) at −0.75 eV. It stays above half of that from −2.23 to +0.38 eV, which reaches beyond those 1.5 eV. Within 1.5 eV of the Fermi level it is lowest (0.43) at +1.00 eV."]}, "run_times": {"this_property": ["Our DFT code, r²SCAN single point with density of states (4 atoms, 605 k-points, 4,000-point k-mesh for the density of states): 37 s on 4 vCPUs (Intel Xeon)."]}}